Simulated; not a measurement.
{"formula": "CaGaF5", "space_group": "P2_12_12_1", "property": "refractive index and optical absorption", "method": {"name": "r²SCAN by independent particles, moved to HSE06's gap, without excitons, local fields, phonons or spin–orbit coupling", "program": "dft", "known_error": "In our tests on 54 crystals with direct gaps over 1.2 eV, it missed the refractive index measured below the gap by 3% on average, while Abbe numbers were about a quarter too high, and absorption near the edge was often only half the measured."}, "notes": ["The onsets rest on HSE06's gap, which is too narrow in such halides, and leave out excitons, which lower a real edge and so take back part of that error. In our tests on five, that gap lay from 1.5 eV under the measured edge of absorption to 0.3 above it.", "The remaining notes are on the crystal's structure and ground state.", "The gap of a halide in r²SCAN is typically 25 to 35% too narrow, by our tests."], "caution": "The crystal's structure or ground state is in some doubt; see the notes after the results.", "structure": {"cell": {"a": 4.821, "b": 5.352, "c": 13.74}, "sites": [["Ca", "4a", 0.2532, 0.1426, 0.1665], ["Ga", "4a", 0.1883, 0.1705, 0.407], ["F", "4a", 0.0119, 0.3893, 0.069], ["F", "4a", 0.0297, 0.755, 0.2056], ["F", "4a", 0.0628, 1.0008, 0.8226], ["F", "4a", 0.1026, 0.8725, 0.0244], ["F", "4a", 0.1378, 0.5307, 0.8827]], "relaxed_in": "r²SCAN", "starting_structure": "a guess, made by putting other elements into another crystal's structure, and relaxing or resizing it with learned potentials"}, "values": {"refractive_index_at_long_wavelengths": 1.45, "electronic_permittivity": 2.1, "refractive_index_at_589_nm": 1.46, "birefringence_at_long_wavelengths": 0.001, "birefringence_at_589_nm": 0.001, "abbe_number": 100, "onset_of_direct_absorption_at_1_per_μm_eV": 8.61, "onset_above_band_gap_eV": 0.17, "onset_of_direct_absorption_at_10_per_μm_eV": 9.36, "direct_absorption_at_589_nm_per_μm": 0, "efficiency_of_an_ideal_solar_cell_0.5_μm_thick_by_direct_absorption_percent": 0.0}, "ground_state": {"method": "r²SCAN", "program": "dft", "energy_above_hull_meV_per_atom": 20, "magnetic_order": "none"}, "notes_on_the_results": {"notes": ["Every transition is moved up by 1.49 eV, which makes the least direct gap 8.45 eV, as in HSE06. That is also its band gap, to within 0.02 eV.", "The transition across r²SCAN's least direct gap, at Γ, is weak: its Kane energy 2|p|²/m is 0.39 eV, as a mean over polarisations (1.2 along a, 0.00 along b and 0.00 along c). That is summed over the 2 transitions within about 0.03 eV of the lowest. The first transition at that point whose mean Kane energy is 1 eV or more lies 0.40 eV higher.", "Some polarisation reaches 1 per μm at 8.54 eV, and at 8.71 eV all of them do, a spread of 0.17 eV. By axis, it is first reached at 8.54 eV along a, 8.71 eV along b and 8.58 eV along c.", "Up to 15 eV, the mean ε₂, smoothed by 0.1 eV, has a peak of 2.4 at 13.3 eV.", "The remaining notes are on the crystal's structure and ground state.", "The crystal lies 20 meV per atom above another structure of this formula, one built by analogy in space group C2/c."]}, "run_times": {"this_property": ["HSE06 single point with band energies (28 atoms, 18 k-points, bands at 8 k-points): 38 s on 16 vCPUs (AMD EPYC).", "r²SCAN single point with independent-particle optics (28 atoms, 50 k-points, 226 bands, k·p interpolation between the k-points): 83 s on 4 vCPUs (AMD EPYC).", "r²SCAN single point with independent-particle optics (28 atoms, 50 k-points, 1 k-point for the optics, 80 empty bands): 88 s on 4 vCPUs (Intel Xeon).", "Together these used 22 vCPU-minutes."]}}